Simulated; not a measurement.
{"formula": "Ca2Ir2ZnGe3", "space_group": "Cm", "property": "plasma frequency and Fermi velocity", "method": {"name": "r²SCAN", "program": "The DFT code and BoltzTraP2 26.3.1", "known_error": "In our tests on 28 metals, its plasma frequencies missed the measured ones by 13% in the median and were mostly too high, most of all in the magnets Fe and FeSn, at 1.7 and 2.6 times the measured."}, "notes": ["BoltzTraP2 interpolated the bands from 1022 irreducible k-points. The sums over the Fermi surface are at 300 K, without spin–orbit coupling. The plasma frequency is Drude's, unscreened. All electrons are taken to have one mean free path λ, which isn't calculated. Correlations that make electrons heavier are left out."], "structure": {"cell": {"a": 10.528, "b": 4.149, "c": 6.93, "beta": 90.76}, "sites": [["Ca", "2a", 0, 0, 0], ["Ca", "2a", 0.1368, 0, 0.5028], ["Ir", "2a", 0.2774, 0, 0.9947], ["Ir", "2a", 0.8582, 0, 0.5193], ["Zn", "2a", 0.417, 0, 0.3056], ["Ge", "2a", 0.4177, 0, 0.6953], ["Ge", "2a", 0.7152, 0, 0.8103], ["Ge", "2a", 0.7326, 0, 0.2075]], "relaxed_in": "r²SCAN", "starting_structure": "a calculated one from the Open Quantum Materials Database"}, "values": {"plasma_frequency_eV": 4.09, "rms_fermi_velocity_1e5_m_per_s": 5.39, "resistivity_times_mean_free_path_1e-16_ohm_m2": 16.6, "lowest_plasma_frequency_eV": 3.09, "highest_plasma_frequency_eV": 5.41, "resistivity_times_mean_free_path_along_best_axis_1e-16_ohm_m2": 10.1, "resistivity_times_mean_free_path_along_worst_axis_1e-16_ohm_m2": 26.5}, "ground_state": {"method": "r²SCAN", "program": "dft", "energy_above_hull_meV_per_atom": 109, "magnetic_order": "none"}, "notes_on_the_results": {"notes": ["The plasma frequency is 5.41 eV along b, 3.37 at 21° from c and 3.09 at 12° from [101], with a root mean square of 4.09. On their own k-mesh, these sums have 0.42 states per eV and atom at the Fermi level.", "The resistivity times λ is 10.1 × 10⁻¹⁶ Ω m² along b, 22.7 at 22° from [10−1] and 26.5 along [101], with a harmonic mean of 16.6."]}, "run_times": {"this_property": ["r²SCAN single point with band energies, 5 runs (8 atoms, 288 k-points): from 12 s (bands at 148 k-points) to 33 s (bands at 1,022 k-points) on 16 vCPUs (AMD EPYC), summing to 1.9 min.", "BoltzTraP2, band interpolation and Boltzmann transport, 3 runs (8 atoms, 5 bands): from 5 s (148 irreducible k-points) to 7 s (1,022 irreducible k-points) on 4 vCPUs (AMD EPYC), summing to 17 s.", "Together these used 31 vCPU-minutes."]}}